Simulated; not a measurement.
{"property": "how strain changes a hop's barrier", "host": "polar orthorhombic HfO2", "formula": "HfO2", "defect": "an interstitial Cu", "symbol": "Cu_i", "method": "Plane-wave PAW DFT, in a supercell of 144 sites with one k-point away from Γ, Gaussian smearing of 0.01 eV and no symmetry, at 0 K and without vibrations, dispersion or spin–orbit coupling. The starts are the lowest form and the highest saddle of the lowest path for long-range travel that a search with elastic bands had found in r²SCAN, without strain and with an older build. r²SCAN relaxed the atoms to 0.005 eV/Å without strain, and to 0.01 at each strain of the series. The saddle, to twice those forces, came from a minimum-mode search that tested its curvature and order once but not its ends, and was mostly followed by relaxations across that mode and our own Newton steps along it. HSE06 and PBEsol each moved the atoms again, without strain. Each method has its own lattice and elastic constants, and its cutoff's middle is 570 eV in r²SCAN, 510 eV in HSE06 and 510 eV in PBEsol. Each relaxed cell was searched for lower electronic states. A strained one starts from the unstrained structure and magnetic order, so another form may come lower under strain. Dipoles come from the stress less the perfect supercell's, averaged over the defect's own symmetry. Charged formation energies have Kumagai and Oba's correction, with r²SCAN's static permittivity and its slope in the strain. Their dipoles take the band edge's own slope, in place of the program's estimated offset. A barrier is a plain difference of energies.", "known_error": "This kind missed its check against measurements. The main methods missed five measured migration volumes, all small, by 93% of their mean size on average. Only one was in a host with a gap, germanium, where r²SCAN has the right sign but over twice the size. No saddle's anisotropy was checked. A migration volume can depend on the supercell's size, mostly in oxides and Ge. In r²SCAN a larger supercell changed 13 of 77 migration volumes by over 10% and 0.5 Å³, with a median of 19% among those. Ten of them were among the 32 in oxides, and two among the five in Ge.", "definitions": "Strain and stress are positive in tension. The conventional cell's a lies along x and its b in the plane of x and y, and tensors are listed as xx, yy, zz, yz, xz and xy. The elastic dipole is minus the formation energy's slope in the strain, with the atoms' chemical potentials fixed. The relaxation volume is that energy's slope in the pressure, where 1 Å³ is 6.24 meV/GPa. It's the crystal's change of volume at a fixed number of sites. An atom's listed neighbours are only its nearest, and may leave out bonds that are over about a tenth longer. A charged defect's values depend on where its electrons go, and have the Fermi level tied to the valence band's top unless they name the conduction band. Where a strain splits either edge, dipoles and slopes take its mean. The barrier is the saddle's energy over the lowest form's, which needn't lie beside it, and leaves out the defect's formation. The migration dipole is the saddle's less the mean over the lowest form's orientations, and a positive migration volume means that pressure raises the barrier. Under biaxial strain the crystal is a film on the named plane with a free face, and under uniaxial stress a bar along the named direction with free sides, both by linear elasticity.", "notes": ["This charge needn't be the stable one at a given Fermi level.", "Without strain, one such path runs only along one line, or any equivalent one, and the search found none as low that spreads further."], "host_crystal": {"space_group": "Pca2_1", "a_b_c_Å": {"r²SCAN": [5.246, 5.03, 5.059], "HSE06": [5.245, 5.034, 5.061], "PBEsol": [5.228, 5.018, 5.042]}, "volume_per_atom_Å3": {"r²SCAN": 11.12, "HSE06": 11.14, "PBEsol": 11.02}, "bulk_modulus_GPa": {"r²SCAN": 223, "HSE06": 222, "PBEsol": 222}, "elastic_constants_in_r²SCAN_GPa": {"C11": 391, "C12": 149, "C13": 112, "C22": 419, "C23": 134, "C33": 411, "C44": 98, "C55": 94, "C66": 138}, "band_gap_eV": {"r²SCAN": 4.94, "HSE06": 6.09, "PBEsol": 4.34}, "gap_under_pressure_meV_per_GPa": {"r²SCAN": 11.1, "HSE06": 8.8, "PBEsol": 11.4}}, "lowest_form": {"charge": 1, "net_spin_μB": 0, "structure_in_r²SCAN": {"point_group_within_0.1_Å": "1", "in_words": "One Cu lies between the sites, with 2 O at 1.86 to 1.93 Å, 3 O at 2.15 to 2.16 Å and 3 Hf at 2.53 to 2.57 Å.", "nearest_atoms_Å": ["Cu 0.00 0.00 0.00", "O 1.31 0.81 -1.04", "O -0.95 -1.33 1.03", "O -1.42 1.35 -0.87", "O -0.74 -1.33 -1.51", "O -0.17 1.38 1.66", "Hf -2.49 -0.36 -0.22", "Hf 0.35 2.53 -0.23", "Hf 0.74 -0.34 2.44"]}, "Bader_charges_and_volumes_in_r²SCAN": "Cu +0.65 e and 8.8 Å³; the perfect host's Hf +2.74 e and 9.8 Å³; the perfect host's O -1.37 e and 11.8 Å³", "elastic_dipole_eV": {"r²SCAN": [15.4, 10.9, 10.9, 0.6, 1.8, 0.9], "HSE06": [15.9, 11.1, 11.2, 0.6, 1.8, 1.1], "PBEsol": [14.6, 10.3, 10.2, 0.6, 1.7, 0.9]}, "relaxation_volume_Å3": {"r²SCAN": 9.0, "HSE06": 9.3, "PBEsol": 8.5}, "relaxation_volume_with_the_Fermi_level_at_the_conduction_band_Å3": {"r²SCAN": 10.8, "HSE06": 10.7, "PBEsol": 10.3}}, "saddle": {"charge": 1, "net_spin_μB": 0, "structure_in_r²SCAN": {"point_group_within_0.1_Å": "1", "in_words": "One Cu lies between the sites, with 2 O at 1.80 to 1.83 Å, 1 O at 2.08 Å and 2 Hf at 2.39 Å. The host's other largest moves are O by 0.48 Å, Hf by 0.40 Å, O by 0.34 Å and Hf by 0.33 Å.", "nearest_atoms_Å": ["Cu 0.00 0.00 0.00", "O 0.87 -1.33 0.84", "O -0.30 1.79 -0.21", "O -1.98 -0.42 0.47", "Hf 1.79 0.56 1.48", "Hf -1.69 0.74 -1.52"]}, "Bader_charges_and_volumes_in_r²SCAN": "Cu +0.62 e and 9.9 Å³", "elastic_dipole_eV": {"r²SCAN": [23.2, 13.3, 13.6, -3.7, 8.3, -2.3], "HSE06": [24.0, 13.4, 14.0, -3.9, 8.8, -2.1], "PBEsol": [21.3, 11.9, 12.1, -3.6, 7.1, -2.1]}, "relaxation_volume_Å3": {"r²SCAN": 12.2, "HSE06": 12.7, "PBEsol": 10.9}, "relaxation_volume_with_the_Fermi_level_at_the_conduction_band_Å3": {"r²SCAN": 13.9, "HSE06": 14.1, "PBEsol": 12.7}}, "hop": {"largest_moves_between_its_ends": "Cu by (1.6, 0.0, -2.5) Å", "barrier_eV": {"r²SCAN": 1.11, "HSE06": 1.19, "PBEsol": 1.1}, "migration_dipole_eV": {"r²SCAN": [7.7, 2.4, 2.7, -3.7, 8.3, -2.3], "HSE06": [8.1, 2.3, 2.8, -3.9, 8.8, -2.1], "PBEsol": [6.7, 1.6, 1.9, -3.6, 7.1, -2.1]}, "migration_volume_Å3": {"r²SCAN": 3.2, "HSE06": 3.4, "PBEsol": 2.4}, "slopes_of_the_barrier": {"meV_per_%_of_biaxial_strain": {"(0 0 1)": {"r²SCAN": -85, "HSE06": -88, "PBEsol": -71}}, "meV_per_%_of_strain_under_uniaxial_stress": {"[1 0 0]": {"r²SCAN": -65, "HSE06": -70, "PBEsol": -58}}}, "classical_rates_with_an_assumed_prefactor_of_1e13_per_s": {"at_400_°C": {"log10_of_hops_per_s": {"r²SCAN": 4.7, "HSE06": 4.1, "PBEsol": 4.7}, "factor_at_1_GPa_of_pressure": {"r²SCAN": 0.71, "HSE06": 0.7, "PBEsol": 0.77}, "range_of_the_methods_in_decades": 0.6}}}, "agreement_of_the_methods": "Each of the defect's volumes and slopes has 3 methods. Of the 7 that aren't close to zero, they agree on every sign, and their range is a median 14% of the largest size.", "series_in_r²SCAN": {"hydrostatic_pressure": {"volume_change_%": [-1.5, 0.0, 1.5], "pressure_GPa": [3.49, 0.0, -3.19], "lowest_form": {"mean_distance_from_Cu_to_its_2_nearest_O_Å": [1.885, 1.896, 1.908]}, "saddle": {"mean_distance_from_Cu_to_its_2_nearest_O_Å": [1.811, 1.813, 1.814]}, "barrier_eV": [1.175, 1.112, 1.044]}, "biaxial_strain_on_(0 0 1)": {"strain_%": [-2.0, -1.0, 0.0, 1.0, 2.0], "stress_GPa": [-10.48, -5.03, 0.0, 4.53, 8.4], "volume_change_per_unit_strain": 1.4, "lowest_form": {"mean_distance_from_Cu_to_its_2_nearest_O_Å": [1.871, 1.882, 1.896, 1.913, 1.933]}, "saddle": {"mean_distance_from_Cu_to_its_2_nearest_O_Å": [1.8, 1.807, 1.813, 1.817, 1.821]}, "barrier_eV": [1.269, 1.192, 1.112, 1.021, 0.922]}, "uniaxial_stress_along_[1 0 0]": {"strain_%": [-1.0, 0.0, 1.0], "stress_GPa": [-3.38, 0.0, 3.15], "volume_change_per_unit_strain": 0.52, "lowest_form": {"mean_distance_from_Cu_to_its_2_nearest_O_Å": [1.891, 1.896, 1.902]}, "saddle": {"mean_distance_from_Cu_to_its_2_nearest_O_Å": [1.813, 1.813, 1.813]}, "barrier_eV": [1.175, 1.112, 1.045]}}, "run_times": ["r²SCAN relaxation and search for lower states of the perfect supercell, in the DFT code (144 atoms): 171 s on 16 vCPUs (AMD EPYC).", "r²SCAN relaxation and search for lower states, in the DFT code (145 atoms): 134 s on 16 vCPUs (AMD EPYC).", "r²SCAN relaxations and searches for lower states under strain of the perfect supercell, in the DFT code, 3 runs (144 atoms): 252 to 462 s each on 16 vCPUs (AMD EPYC).", "r²SCAN relaxations and searches for lower states under strain, in the DFT code (145 atoms): 1,108 s on 16 vCPUs (AMD EPYC).", "r²SCAN saddle search and search for lower states, in the DFT code (145 atoms): 445 s on 16 vCPUs (AMD EPYC).", "r²SCAN saddle searches and searches for lower states under strain, in the DFT code (145 atoms): 1,793 s on 16 vCPUs (AMD EPYC).", "HSE06 relaxation and search for lower states of the perfect supercell, in the DFT code (144 atoms): 43 s on one H200.", "HSE06 relaxation and search for lower states, in the DFT code (145 atoms): 44 s on one H200.", "HSE06 saddle search and search for lower states, in the DFT code (145 atoms): 54 s on one H100.", "PBEsol relaxation and search for lower states of the perfect supercell, in the DFT code (144 atoms): 105 s on 8 vCPUs (AMD EPYC).", "PBEsol relaxation and search for lower states, in the DFT code (145 atoms): 166 s on 8 vCPUs (AMD EPYC).", "PBEsol saddle search and search for lower states, in the DFT code (145 atoms): 178 s on 8 vCPUs (AMD EPYC)."]}